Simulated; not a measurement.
{"formula": "Sc3Co7Ni2", "space_group": "R-3m", "property": "magnetocrystalline anisotropy and orbital moments", "method": {"name": "r²SCAN with spin–orbit coupling, in the projected form, by second variation, summed by tetrahedra, without the spins' canting", "program": "dft", "known_error": "On 20 ferromagnetic metals in our tests, given their measured structures and orders, it had the measured easy direction for 16 and the anisotropy constant within a factor of two for 10, but another order can reverse its sign. r²SCAN has no unique form for spins that can tilt. On 60 random magnets with small cells, in the DFT code but with smearing, older PAW data and coarser k-meshes, the spin–orbit part in its multicollinear form, which we trust less, differed from the projected form's by a median of 21%, and had the other sign for 6."}, "notes": ["The anisotropy field is 2K/M, the magnetic hardness is √(K/μ₀M²), and the bound on the energy product is for a coercivity as large as that field.", "The anisotropy is for 0 K, and includes the dipolar energy. We haven't tested the orbital moments against measurements.", "An element's sites are numbered as they come in the structure.", "The remaining notes are on the crystal's structure and ground state.", "r²SCAN puts the magnetic metals Cr, Fe and Co too low in energy beside many of their compounds, so one that has been made can seem unstable, most of all where that element is among its competing phases.", "r²SCAN can give a metal moments that are too large, or that the real one lacks, and can choose the wrong order."], "values": {"anisotropy_constant_MJ_per_m3": 2.21, "anisotropy_energy_meV_per_magnetic_atom": 0.31, "easy_axis": "c", "direction_is_clear_of_the_k_point_error": true, "anisotropy_field_T": 7.5, "magnetic_hardness_parameter": 2.26, "bound_on_the_energy_product_kJ_per_m3": 108, "spin_magnetisation_T": 0.74, "orbital_moments_μB": {"spins along c": {"Sc1": -0.009, "Sc2": -0.019, "Co1": 0.113, "Co2": 0.088, "Ni": 0.041}, "spins along a": {"Sc1": -0.015, "Sc2": -0.015, "Co1": 0.091, "Co2": 0.079, "Ni": 0.039}}}, "structure": {"cell": {"a": 4.773, "c": 24.009}, "sites": [["Sc", "3a", 0, 0, 0], ["Sc", "6c", 0, 0, 0.1404], ["Co", "3b", 0, 0, 0.5], ["Co", "18h", 0.1664, 0.8336, 0.2503], ["Ni", "6c", 0, 0, 0.3332]], "relaxed_in": "r²SCAN", "starting_structure": "a calculated one from the Alexandria database"}, "ground_state": {"method": "r²SCAN", "program": "dft", "energy_above_hull_meV_per_atom": 38, "magnetic_order": "ferromagnetic"}, "notes_on_the_results": {"notes": ["Spin–orbit coupling is added to the collinear state by second variation. In r²SCAN the spin moments within atomic spheres are Sc1 −0.29, Sc2 −0.39, Co1 1.62, Co2 1.72, Ni 0.48 μB. The magnetic atoms are taken to be those of Co1 and Co2.", "The easy axis is c. Spins at right angles to it, along a, cost 0.311 meV per magnetic atom more, so K = 2.21 MJ/m³, to within about 0.06 from the k-points and how they are summed.", "In meV per magnetic atom, the energy along a less that along c is made of +0.313 from spin–orbit coupling in second variation with smearing, +0.004 from removing the smearing and −0.006 from the dipolar fields between the atoms (without a sample's shape). Half the change in each element's spin–orbit energy is Sc +0.002, Co +0.217, Ni +0.088. That splits what two elements cause together equally between them, and would add up to the first part if second order were exact.", "Orbital moments are means over a site's atoms, projected on orthogonalised (Löwdin) atomic orbitals, in second variation, and positive where parallel to the atom's spin.", "The dipolar part is summed over the spin density of the run without spin–orbit coupling. It leaves out each atom's field on itself, taking an atom to be all the points that lie nearest to it. With touching spheres as the atoms, it would be −0.005 meV per magnetic atom, in place of −0.006.", "In its projected form, r²SCAN sees the spin density only along the direction that is being tested, so a tilt of the spins away from that direction has no exchange field. Symmetry lets the spins cant when they lie along some of these directions. The projected form leaves out the energy of that canting, which can exceed the whole anisotropy, and reverse its sign.", "The finest k-mesh has 2,048 points. The directions' energies are summed on it by tetrahedra, which have no smearing but converge more slowly with the k-mesh. The density, the spin and orbital moments and the elements' shares have a Gaussian smearing of 0.1 eV. The PAW data and the cutoff, of 561 eV, are the defaults of the DFT code."]}, "run_times": {"this_property": ["r²SCAN single point (12 atoms, 256 k-points, spin-polarised): 1.8 min on 4 vCPUs (Intel Xeon).", "NumPy and SciPy, dipolar sum over the spin density: 16 s on 4 vCPUs (Intel Xeon).", "r²SCAN single point with force-theorem magnetic anisotropy, continued from the converged state (12 atoms, 256 k-points, 2,048-point k-mesh for the non-self-consistent bands, spin-polarised): 13 min on 4 vCPUs (Intel Xeon).", "Together these used 62 vCPU-minutes."]}}